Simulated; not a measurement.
{"formula": "SrPd4Pt2", "space_group": "I4/mmm", "property": "Bader charges", "method": {"name": "r²SCAN, with Bader's analysis of the density", "program": "our DFT code", "known_error": "In our tests on over 100 crystals, our DFT code's and VASP's mean charges of an element differed by 0.01 e in the median, and by about 0.3 e at most, in perchlorates, where our DFT code's match a calculation with all the electrons."}, "notes": ["A Bader charge is not an oxidation state: in a salt it's usually smaller, and in an alloy it also counts how the atoms share the space.", "Our own script averages the atoms' charges, and gives any maximum of the density on a bond between two like atoms of a non-metal or metalloid to those atoms.", "Electrons between the atoms, as in an electride, count as an atom's unless the density has a maximum there.", "The values leave out spin–orbit coupling."], "values": {"mean_charges_e": {"Sr": 1.39, "Pd": -0.17, "Pt": -0.35}, "mean_basin_volumes_Å3": {"Sr": 16.0, "Pd": 17.3, "Pt": 18.5}}, "structure": {"cell": {"a": 6.779, "c": 5.313}, "sites": [["Sr", "2a", 0, 0, 0], ["Pd", "8h", 0.2989, 0.2989, 0], ["Pt", "4d", 0, 0.5, 0.25]], "relaxed_in": "r²SCAN", "starting_structure": "a calculated one from the Alexandria database"}, "ground_state": {"method": "r²SCAN", "program": "our DFT code", "energy_above_hull_meV_per_atom": 71, "magnetic_order": "none"}, "run_times": {"this_property": ["Our DFT code, r²SCAN single point with Bader charges (7 atoms, 720 k-points): 17 s on 4 vCPUs (AMD EPYC)."]}}